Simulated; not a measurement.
{"formula": "BaZnO2", "space_group": "P3_121", "property": "vacancy", "of": {"defect": "O vacancy", "charge": 0}, "method": {"name": "r²SCAN supercell, relaxed in a fixed cell", "program": "dft", "known_error": "In 25 pure metals the vacancy's energy was 0.3 eV from the measured one on average and up to 1.1 eV off, and O's in twelve oxides 0.8 eV and up to 1.9; no alloy or metallic compound was checked, and of magnetic compounds only two oxides, whose O vacancies were 0.3 and 0.9 eV too high."}, "notes": ["It is in a supercell of 72 atoms that repeats every 10.2 Å.", "In the compound the chemical potential of O is at most its element's, and wherever it is lower, the vacancy costs less by as much.", "Only the neutral defect was calculated, though in a crystal with a gap a charged one may cost less.", "The remaining notes are on the crystal's structure and ground state.", "The gap in r²SCAN is typically 20 to 30% too narrow, by our tests."], "structure": {"cell": {"a": 5.881, "c": 6.729}, "sites": [["Ba", "3a", 0.346, 0, "1/3"], ["Zn", "3b", 0.4162, 0, "5/6"], ["O", "6c", 0.1272, 0.7036, 0.9593]], "relaxed_in": "r²SCAN", "starting_structure": "a measured one from the Crystallography Open Database"}, "values": {"formation_energy_with_its_atom_put_in_its_element_eV": 4.67, "the_same_with_no_atom_moved_eV": 5.04, "element_as": "O₂ molecules", "change_of_net_moment_muB": 0.0}, "ground_state": {"method": "r²SCAN", "program": "dft", "energy_above_hull_meV_per_atom": 0, "magnetic_order": "none"}, "notes_on_the_results": {"notes": ["Relaxing moves the nearest atoms: 2 Zn by 0.34 Å inwards on average. The only distance that shortens by 0.4 Å or more, to under 3.6 Å, is Zn–Zn, from 3.80 to 3.13 Å.", "The crystal's gap in r²SCAN is 2.85 eV, and the vacancy leaves 2.0 electrons in it, about 1.1 eV above the valence band.", "A learned potential (PET-OMat) gave DFT its first guess, and found no other low minimum by pushing the atoms around this vacancy. From the undistorted crystal, DFT reached the same energy."]}, "run_times": {"this_property": ["The learned potential PET-OMat, relaxations of a supercell with a vacancy (71 atoms, 1 defect position): 51 s on 16 vCPUs (AMD EPYC).", "r²SCAN relaxation in a fixed cell, 3 runs (2×2×2 k-mesh): from 2.2 min (72 atoms, 4 steps) to 4.2 min (71 atoms, 10 steps) on 16 vCPUs (AMD EPYC), summing to 9.2 min.", "r²SCAN single point, 6 runs (71 atoms): from 27 s (2×2×2 k-mesh) to 2.1 min (2×2×2 k-mesh, spin-polarised) on 16 vCPUs, summing to 7.9 min.", "r²SCAN single point, 2 runs (12 atoms): 12 s (48 k-points) and 17 s (108 k-points) on 4 vCPUs (Intel Xeon).", "Together these used 4.8 vCPU-hours.", "Its runs, timed or not, include those on the perfect crystal, but not any shared ones behind its element's energy."]}}